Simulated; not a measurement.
{"formula": "MnThSe3", "space_group": "Cmcm", "property": "effective masses", "method": {"name": "r²SCAN without spin–orbit coupling or phonons, as the bare bands' conductivity masses, averaged over each edge's carriers at 300 K", "program": "The DFT code and BoltzTraP2 26.3.1", "known_error": "We have no test on magnets or on the bands of thorium, whose masses depend strongly on the functional."}, "notes": ["A carrier's mass is the harmonic mean over directions.", "The distance to the next band is the least at one k-point, among the states within 0.1 eV of the edge.", "The moments are held in their order, which a real crystal may have lost at 300 K. Another order, even of nearly the same energy, can halve or double a heavy mass.", "In reality an actinide's 5f bands are much changed by spin–orbit coupling and by correlation, which are left out, so the figures for any edge that is made of them are only a rough guide.", "The remaining notes are on the crystal's structure and ground state.", "A non-collinear magnetic order, of which none was calculated, may be lower.", "r²SCAN can choose the wrong magnetic order, or give one to a crystal that really has none."], "caution": "The crystal's structure or ground state is in some doubt; see the notes after the results.", "values": {"electron_mass_mₑ": 1.1, "electron_masses_by_direction_mₑ": {"along a": 1.0, "along c": 1.1, "along b": 1.4}, "electron_density_of_states_mass_mₑ": 1.2, "effective_density_of_conduction_states_at_300_K_per_cm3": 3.4e+19, "distance_to_the_next_conduction_band_of_its_spin_eV": 0.41, "hole_mass_mₑ": 0.5, "hole_masses_by_direction_mₑ": {"along c": 0.24, "along a": 0.87, "along b": 1.5}, "hole_density_of_states_mass_mₑ": 0.61, "effective_density_of_valence_states_at_300_K_per_cm3": 1.2e+19, "distance_to_the_next_valence_band_of_its_spin_eV": 0.41}, "structure": {"cell": {"a": 4.053, "b": 12.796, "c": 9.351}, "sites": [["Mn", "4a", 0, 0, 0], ["Th", "4c", 0, 0.2506, 0.25], ["Se", "4c", 0, 0.9172, 0.25], ["Se", "8f", 0, 0.3564, 0.559]], "relaxed_in": "r²SCAN", "starting_structure": "a measured one from the Crystallography Open Database"}, "ground_state": {"method": "r²SCAN", "program": "dft", "energy_above_hull_meV_per_atom": 7, "magnetic_order": "antiferromagnetic"}, "notes_on_the_results": {"notes": ["The magnetic cell is twice as large as the crystal's primitive cell. That folds the bands, so the next band can be the same one, brought from another wavevector.", "The remaining notes are on the crystal's structure and ground state.", "Without a U, the gap in r²SCAN of a compound with moments on an open d shell can be several times too narrow."]}, "run_times": {"this_property": ["r²SCAN single point with band energies, 6 runs (20 atoms, 80 k-points, spin-polarised): from 52 s (bands at 40 k-points) to 15 min (bands at 264 k-points) on 16 vCPUs, summing to 38 min.", "BoltzTraP2, band interpolation and Boltzmann transport (20 atoms, 12 bands, 730 irreducible k-points): 48 s on 4 vCPUs (AMD EPYC).", "Together these used 10 vCPU-hours."]}}